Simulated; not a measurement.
{"formula": "Sc6C2NSe3", "space_group": "C2/m", "property": "orbital make-up of the electronic states", "method": {"name": "r²SCAN, with Löwdin's projections of the states", "program": "our DFT code", "known_error": "In our tests on 61 crystals, our DFT code and VASP agreed within 0.05 eV on a centre and 1 point on a share nine times in ten, but another choice of orbitals often changes a share by 10 to 60% of itself, and typically moves a centre by 0.1 eV, or by 0.3 for an early metal's d and 0.7 for a metal's p."}, "notes": ["Our DFT code projects the states on free atoms' orbitals, made orthogonal by Löwdin's method, and our own script averages over energy, so counts and shares are approximate.", "A shell's centre is the mean energy of the middle 80% of its filled states, over all its element's atoms, and its marks are the means around their 10% and 90% points. Its count includes its share of the bonds, so a formally empty shell has one too.", "What a shell has below the lowest energy that is counted, as in the 2s bands of N, O and F, is left out, so its count can be short.", "Energies are from the Fermi level, and states are counted down to −12 eV. A shell may have gaps between its marks, so its centre is a mean and needn't be a level. Weight in a distant band can pull a mark far out, and the centre too.", "Densities of states are of both spins, and are converged to about 5%, except beside narrow peaks and in dips. Those at the Fermi level are averaged over about 0.1 eV, so beside a steep edge they take in its tail.", "The rest of the states lies in shells that aren't named, such as most elements' outer s, or in no orbital, as between the atoms. Most metals' empty p shells aren't projected on, so their neighbours' counts and shares take in part of that weight.", "The d shell of Sc is wide enough to take in part of the neighbours' states, so its weight in the filled states and at the Fermi level can be too high.", "These states are calculated without spin–orbit coupling, which would split Se 4p."], "structure": {"cell": {"a": 6.031, "b": 10.444, "c": 6.408, "beta": 108.28}, "sites": [["Sc", "4i", 0.2678, 0, 0.8026], ["Sc", "8j", 0.2324, 0.1667, 0.1972], ["C", "4g", 0, 0.3333, 0], ["N", "2a", 0, 0, 0], ["Se", "2d", 0, 0.5, 0.5], ["Se", "4h", 0, 0.1668, 0.5]], "relaxed_in": "r²SCAN", "starting_structure": "a calculated one from the Alexandria database"}, "values": {"filled_shells": {"Sc 3d": {"electrons_per_atom": 1.6, "centre_eV": -3.2, "lower_mark_eV": -6.6, "upper_mark_eV": -1.2}, "C 2p": {"electrons_per_atom": 3.5, "centre_eV": -2.43, "lower_mark_eV": -3.8, "upper_mark_eV": -1.8}, "N 2p": {"electrons_per_atom": 4.3, "centre_eV": -3.8, "lower_mark_eV": -4.9, "upper_mark_eV": -2.9}, "Se 4p": {"electrons_per_atom": 4.7, "centre_eV": -4.26, "lower_mark_eV": -5.9, "upper_mark_eV": -2.2}}, "states_at_the_fermi_level_per_eV_per_atom": 0.22, "mean_states_per_eV_per_atom_in_ranges_from_the_fermi_level": {"−1.5 to 0 eV": 0.083, "−0.3 to 0 eV": 0.16, "0 to 0.3 eV": 0.29, "0 to 1.5 eV": 0.39}, "shares_at_the_fermi_level_percent": {"Sc 3d": 88, "Se 4p": 5, "C 2p": 3, "N 2p": 1, "the rest": 3}, "states_at_the_fermi_level_per_eV_per_atom_of_its_element": {"Sc 3d": 0.4, "C 2p": 0.038, "N 2p": 0.026, "Se 4p": 0.043}}, "ground_state": {"method": "r²SCAN", "program": "our DFT code", "energy_above_hull_meV_per_atom": 22, "magnetic_order": "none"}, "notes_on_the_results": {"notes": ["Within 1.5 eV of the Fermi level the density of states, per eV and atom and averaged over about 0.1 eV, is highest (0.74) at +1.40 eV. Within 1.5 eV of the Fermi level it is lowest (0.027) at −0.90 eV."]}, "run_times": {"this_property": ["Our DFT code, r²SCAN single point with density of states (12 atoms, 294 k-points, 1,859-point k-mesh for the density of states): 36 s on 16 vCPUs (AMD EPYC)."]}}